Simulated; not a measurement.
{"property": "hyperfine couplings of a paramagnetic defect, as ESR and ENDOR would see them", "host": "cubic BN", "formula": "BN", "defect": "C on a site of N next to a vacancy of B", "symbol": "C_N–v_B", "charge": 0, "spin_S": "1", "method": "Every coupling is calculated by DFT, and not measured, in the plane-wave PAW program VASP 6.6.1 (a patched build), with the tensors as in Szász, Hornos, Marsman and Gali (Phys. Rev. B 88, 075202). Each is under its method's name: the screened hybrid HSE06; DD-PBE0, an unscreened hybrid with a share of 1/ε∞ = 0.224 of exact exchange (with ε∞ from r²SCAN in our DFT code); the meta-GGA r²SCAN; or the GGA PBEsol. With less exact exchange a trapped carrier tends to spread further. The cell has 216 sites, on r²SCAN's lattice from our DFT code, with the Γ point alone, a cutoff of 400 eV and the PAW files B, C and N. The starting structure and the spin came from an earlier search over sites, shapes and spins, in r²SCAN and HSE06 in our DFT code. HSE06 relaxed it at that spin, aiming at forces under 0.05 eV/Å. Each method was then made self-consistent at that one structure and spin, from HSE06's orbitals. The contact term includes VASP's perturbative term for the core's polarisation at B, C and N, which VASP finds with a GGA's potential in every method. The calculation is scalar-relativistic, with no spin–orbit coupling, and so has no g shift and no orbital term. It has no vibrations either. Nuclear spins, moments and abundances are from EasySpin's table, after Stone (IAEA INDC(NDS)-0658 and 0650).", "lab_check": "For nuclei other than transition-metal guests' own, the method passed its check against 73 measured couplings of 45 centres: HSE06's median error in a coupling's size was 7%, with 65 within 30%. DD-PBE0's was 7%, r²SCAN's 10% and PBEsol's 19%. HSE06's median error in 16 measured quadrupole couplings' sizes was 8%, and 58 of 71 centres had the point group of their source's model. Signs weren't checked, and many of the measured values were read from abstracts or from others' tables. Another 8 measured centres have no finished calculation.", "known_error": "In tests in HSE06 on a few centres, the largest coupling of the atom with the most spin changed by up to 7% in a cell twice as large (5 centres, in SiC, AlN, Si₃N₄ and HfO₂), by up to 3% with a higher cutoff and finer grids (9 centres), and by under 1% when relaxed further (10). In the first two of those tests, weaker couplings changed by up to 11% and 6%. All of those were at the Γ point. For five more centres in smaller cells of InGaZnO₄, In₂O₃ and ZnO, three of them at a mean-value point, the higher cutoff and finer grids changed none by over 4%. In narrower gaps the spin reaches further, and the errors are larger: for Se⁺ in Si, in PBEsol, 512 sites on a mesh changed the nearest Si's coupling by about 20%, and a weaker one by over a factor of two. Each PAW file was tested on a few small radicals or free ions, against all-electron X2C in PySCF in the same functional, with the coupling's operator by our own code. Each isotope below has VASP's error in a for the worst test with s-like spin, and for the worst with pure p or d spin, whose a comes from polarisation alone, where there was such a test. Those errors are percentages of the all-electron HSE06 value, and a positive one lies on the side away from zero. With p or d spin, much of r²SCAN's and PBEsol's difference from HSE06 in a is this error in the core's treatment, so b and the atoms' spins compare the functionals more fairly. The field gradients weren't tested in that way. Quadrupole couplings of B, Zn, Ga, Ge and In may be somewhat off. Searching 61 defects again, with three times the random moves, found a lower state at 7 of their 183 stable charges (4%).", "definitions": "Couplings are for H = S·A·I, with the state's whole spin S, and include the sign of the isotope's magnetic moment. The isotropic part a is the contact term. The axial part b is half of the dipolar principal value of largest size, so an axial tensor has a + 2b along its axis and a − b across it. At g = 2, 28.0 MHz splits a line by 1 mT. Vzz is the electric field gradient's principal value of largest size, and η is |Vxx − Vyy|/|Vzz|. In the methods other than HSE06, b and Vzz are from the principal values whose axes lie nearest to HSE06's. An atom's spin is the net spin, in electrons, of all the space that is nearer to it than to any other atom, so a vacancy's is shared among its neighbours. The parts by angular momentum are those within its PAW sphere, which misses much of a diffuse orbital and can take in some of a neighbour's. Places are in Å from the defect's middle. They and the axes are in the Cartesian frame of the primitive cell below. A small v is a vacancy.", "notes": ["Another state, with Sz = 0, was relaxed too, and in HSE06 lies 0.31 eV above this one. That one has opposed spins, and so is a mixture of spin states, whose own energies usually lie further apart."], "structure_in_HSE06": {"in_words": "One C lies on a 4-fold site of N, with 3 B at 1.56 Å. A 4-fold site of B is empty, 1.73 Å from the C.", "atoms_as_element_x_y_z_spin": ["C -0.50 0.50 -0.50 -0.08", "B -1.31 -0.55 -1.31 0.00", "B 0.55 1.31 -1.31 0.00", "B -1.31 1.31 0.55 0.00", "N 1.46 -1.46 -0.48 0.57", "N 1.46 0.48 1.46 0.57", "N -0.49 -1.47 1.47 0.57"]}, "spin_on_all_atoms_by_element": {"HSE06": {"B": -0.03, "C": -0.08, "N": 2.12}, "DD-PBE0": {"B": -0.03, "C": -0.08, "N": 2.11}, "r²SCAN": {"B": -0.04, "C": -0.08, "N": 2.13}, "PBEsol": {"B": 0.05, "C": -0.02, "N": 1.98}}, "isotopes": {"¹³C": {"I": "1/2", "γ/2π_MHz/T": 10.708, "natural_abundance_percent": 1.07, "tests_on_radicals": {"with s-like spin": {"all_electron_a_in_HSE06_MHz": 288, "VASP's_error_percent": {"HSE06": 1, "r²SCAN": 9, "PBEsol": 5}}, "with pure p spin": {"all_electron_a_in_HSE06_MHz": 83.2, "VASP's_error_percent": {"HSE06": 5, "r²SCAN": 40, "PBEsol": 19}}, "VASP's_error_in_b_in_HSE06_percent": 3}}, "¹⁴N": {"I": "1", "γ/2π_MHz/T": 3.078, "Q_barn": 0.02044, "natural_abundance_percent": 99.632, "tests_on_radicals": {"with s-like spin": {"all_electron_a_in_HSE06_MHz": 127, "VASP's_error_percent": {"HSE06": 2, "r²SCAN": 13, "PBEsol": 5}}, "with pure p spin": {"all_electron_a_in_HSE06_MHz": 26.2, "VASP's_error_percent": {"HSE06": 6, "r²SCAN": 67, "PBEsol": 22}}, "VASP's_error_in_b_in_HSE06_percent": 3}}, "¹¹B": {"I": "3/2", "γ/2π_MHz/T": 13.663, "Q_barn": 0.04059, "natural_abundance_percent": 80.1, "tests_on_radicals": {"with s-like spin": {"all_electron_a_in_HSE06_MHz": 375, "VASP's_error_percent": {"HSE06": 1, "r²SCAN": 2, "PBEsol": 4}}, "with pure p spin": {"all_electron_a_in_HSE06_MHz": -22.0, "VASP's_error_percent": {"HSE06": 99, "r²SCAN": -81, "PBEsol": 5}}, "VASP's_error_in_b_in_HSE06_percent": 2}}}, "about_the_shells": "No symmetry was imposed on the runs. The approximate point group has those of the crystal's operations that keep the nearby atoms within 0.07 Å (0.2 Å in a flexible network, if its bonds match), and the main spins and their couplings within 15%, in HSE06 or on a mesh if one was run. Spins and tensors are averaged over it, since the supercell and its k-point often have less symmetry than the defect. Where they split like nuclei by more than that, the group found is too low. A shell is the nuclei of one element that lie about as far from the defect's middle and whose principal values match within about 5% of the largest, by symmetry or by chance. Its values are their mean, and its place, neighbours and axis are those of one of them. Only the defect's own atoms, those with the most spin and the most strongly coupled are given, and none that lies nearly as close to the defect's image in the next cell. The values are for one frozen structure, whose spin can be gathered on fewer atoms than ESR finds. A real centre that hops or tunnels between like distortions shows their average, and one on another of the host's sites may differ.", "approximate_point_group": "C3v", "shells": [{"nucleus": "¹³C", "count": 1, "role": "the defect's own", "place_Å": "-0.50 0.50 -0.50", "from_the_nearest_atom_with_the_most_spin_Å": 2.78, "neighbours": "3 B at 1.56 Å", "spin_on_each_atom": {"HSE06": -0.084, "DD-PBE0": -0.081, "r²SCAN": -0.08, "PBEsol": -0.022}, "spin_in_its_sphere_in_HSE06": {"s": -0.002, "p": -0.036}, "isotropic_a_MHz": {"HSE06": -1.43, "DD-PBE0": -1.6, "r²SCAN": -7.09, "PBEsol": -1.01}, "core's_part_of_a_in_HSE06_MHz": 3.41, "axial_b_MHz": {"HSE06": -4.17, "DD-PBE0": -4.1, "r²SCAN": -4.45, "PBEsol": -2.68}, "principal_values_in_HSE06_MHz": [-9.78, 2.74, 2.74], "axis_of_b_in_HSE06": "0.58 -0.58 0.58"}, {"nucleus": "¹⁴N", "count": 3, "role": "the one with the most spin in HSE06", "place_Å": "1.46 -1.46 -0.48", "neighbours": "3 B at 1.53 Å", "spin_on_each_atom": {"HSE06": 0.566, "DD-PBE0": 0.56, "r²SCAN": 0.541, "PBEsol": 0.473}, "spin_in_its_sphere_in_HSE06": {"s": 0.025, "p": 0.407}, "isotropic_a_MHz": {"HSE06": 25.4, "DD-PBE0": 24.6, "r²SCAN": 30.5, "PBEsol": 17.8}, "core's_part_of_a_in_HSE06_MHz": -15.1, "axial_b_MHz": {"HSE06": 15.1, "DD-PBE0": 15.0, "r²SCAN": 14.6, "PBEsol": 12.3}, "principal_values_in_HSE06_MHz": [55.6, 10.5, 10.2], "axis_of_b_in_HSE06": "-0.57 0.57 0.60", "quadrupole_coupling_eQVzz/h_MHz": {"HSE06": 2.22, "DD-PBE0": 2.18, "r²SCAN": 1.97, "PBEsol": 1.48}, "η_in_HSE06": 0.02}, {"nucleus": "¹¹B", "count": 3, "place_Å": "2.29 -2.29 0.50", "from_the_nearest_atom_with_the_most_spin_Å": 1.53, "neighbours": "4 N at 1.53 to 1.58 Å", "spin_on_each_atom": {"HSE06": -0.006, "DD-PBE0": -0.006, "r²SCAN": -0.008, "PBEsol": -0.001}, "spin_in_its_sphere_in_HSE06": {"s": -0.004, "p": -0.011}, "isotropic_a_MHz": {"HSE06": -8.22, "DD-PBE0": -8.01, "r²SCAN": -9.5, "PBEsol": -5.74}, "core's_part_of_a_in_HSE06_MHz": 0.85, "axial_b_MHz": {"HSE06": 1.19, "DD-PBE0": 1.18, "r²SCAN": 1.11, "PBEsol": 0.97}, "principal_values_in_HSE06_MHz": [-9.8, -9.01, -5.84], "axis_of_b_in_HSE06": "-0.60 0.60 -0.52", "quadrupole_coupling_eQVzz/h_MHz": {"HSE06": 0.29, "DD-PBE0": 0.29, "r²SCAN": 0.33, "PBEsol": 0.34}, "η_in_HSE06": 0.9}, {"nucleus": "¹¹B", "count": 6, "place_Å": "2.30 -0.49 -1.31", "from_the_nearest_atom_with_the_most_spin_Å": 1.53, "neighbours": "4 N at 1.53 to 1.58 Å", "spin_on_each_atom": {"HSE06": -0.004, "DD-PBE0": -0.003, "r²SCAN": -0.005, "PBEsol": 0.002}, "spin_in_its_sphere_in_HSE06": {"s": -0.003, "p": -0.009}, "isotropic_a_MHz": {"HSE06": -7.72, "DD-PBE0": -7.51, "r²SCAN": -9.03, "PBEsol": -5.32}, "core's_part_of_a_in_HSE06_MHz": 0.68, "axial_b_MHz": {"HSE06": 1.45, "DD-PBE0": 1.44, "r²SCAN": 1.37, "PBEsol": 1.25}, "principal_values_in_HSE06_MHz": [-9.58, -8.77, -4.83], "axis_of_b_in_HSE06": "-0.54 -0.59 0.60", "quadrupole_coupling_eQVzz/h_MHz": {"HSE06": 0.29, "DD-PBE0": 0.29, "r²SCAN": 0.33, "PBEsol": 0.34}, "η_in_HSE06": 0.9}, {"nucleus": "¹⁴N", "count": 6, "place_Å": "3.21 -1.40 -2.22", "from_the_nearest_atom_with_the_most_spin_Å": 2.46, "neighbours": "4 B at 1.56 to 1.58 Å", "spin_on_each_atom": {"HSE06": 0.037, "DD-PBE0": 0.037, "r²SCAN": 0.04, "PBEsol": 0.041}, "spin_in_its_sphere_in_HSE06": {"s": 0.003, "p": 0.029}, "isotropic_a_MHz": {"HSE06": 3.16, "DD-PBE0": 3.12, "r²SCAN": 3.59, "PBEsol": 2.61}, "core's_part_of_a_in_HSE06_MHz": -1.09, "axial_b_MHz": {"HSE06": 1.21, "DD-PBE0": 1.21, "r²SCAN": 1.32, "PBEsol": 1.27}, "principal_values_in_HSE06_MHz": [5.57, 1.96, 1.94], "axis_of_b_in_HSE06": "-0.67 0.31 0.67", "quadrupole_coupling_eQVzz/h_MHz": {"HSE06": 0.19, "DD-PBE0": 0.19, "r²SCAN": 0.2, "PBEsol": 0.21}, "η_in_HSE06": 0.12}, {"nucleus": "¹⁴N", "count": 3, "place_Å": "3.21 -3.21 -0.41", "from_the_nearest_atom_with_the_most_spin_Å": 2.47, "neighbours": "4 B at 1.56 to 1.58 Å", "spin_on_each_atom": {"HSE06": 0.033, "DD-PBE0": 0.034, "r²SCAN": 0.036, "PBEsol": 0.035}, "spin_in_its_sphere_in_HSE06": {"s": 0.002, "p": 0.026}, "isotropic_a_MHz": {"HSE06": 2.89, "DD-PBE0": 2.85, "r²SCAN": 3.24, "PBEsol": 2.35}, "core's_part_of_a_in_HSE06_MHz": -0.99, "axial_b_MHz": {"HSE06": 1.11, "DD-PBE0": 1.11, "r²SCAN": 1.19, "PBEsol": 1.13}, "principal_values_in_HSE06_MHz": [5.1, 1.8, 1.77], "axis_of_b_in_HSE06": "0.66 -0.66 -0.34", "quadrupole_coupling_eQVzz/h_MHz": {"HSE06": 0.23, "DD-PBE0": 0.23, "r²SCAN": 0.24, "PBEsol": 0.25}, "η_in_HSE06": 0.02}, {"nucleus": "¹¹B", "count": 3, "place_Å": "-1.31 1.31 0.55", "from_the_nearest_atom_with_the_most_spin_Å": 3.04, "neighbours": "3 N at 1.55 to 1.59 Å and 1 C at 1.56 Å", "spin_on_each_atom": {"HSE06": 0.002, "DD-PBE0": 0.002, "r²SCAN": 0.003, "PBEsol": 0.005}, "spin_in_its_sphere_in_HSE06": {"s": 0.001, "p": 0.004}, "isotropic_a_MHz": {"HSE06": 1.56, "DD-PBE0": 1.53, "r²SCAN": 2.0, "PBEsol": 1.11}, "core's_part_of_a_in_HSE06_MHz": -0.33, "axial_b_MHz": {"HSE06": 0.55, "DD-PBE0": 0.54, "r²SCAN": 0.55, "PBEsol": 0.53}, "principal_values_in_HSE06_MHz": [2.65, 1.18, 0.84], "axis_of_b_in_HSE06": "-0.70 0.70 -0.12", "quadrupole_coupling_eQVzz/h_MHz": {"HSE06": -1.09, "DD-PBE0": -1.09, "r²SCAN": -1.17, "PBEsol": -1.13}, "η_in_HSE06": 0.52}, {"nucleus": "¹¹B", "count": 3, "place_Å": "2.31 -2.31 -3.12", "from_the_nearest_atom_with_the_most_spin_Å": 2.89, "neighbours": "4 N at 1.56 Å", "spin_on_each_atom": {"HSE06": -0.002, "DD-PBE0": -0.002, "r²SCAN": -0.002, "PBEsol": -0.001}, "spin_in_its_sphere_in_HSE06": {"p": -0.001}, "isotropic_a_MHz": {"HSE06": -1.07, "DD-PBE0": -1.06, "r²SCAN": -1.45, "PBEsol": -1.02}, "core's_part_of_a_in_HSE06_MHz": 0.12, "axial_b_MHz": {"HSE06": 0.4, "DD-PBE0": 0.39, "r²SCAN": 0.38, "PBEsol": 0.34}, "principal_values_in_HSE06_MHz": [-1.57, -1.36, -0.27], "axis_of_b_in_HSE06": "-0.23 0.23 0.95", "quadrupole_coupling_eQVzz/h_MHz": {"HSE06": 0.01, "DD-PBE0": 0.01, "r²SCAN": 0.01, "PBEsol": 0.01}}], "zero_field_splitting": {"about": "It's for H = D(Sz² − S(S+1)/3) + E(Sx² − Sy²), and has only the electrons' magnetic dipole interaction, in one spin-polarised determinant. That leaves out spin–orbit coupling, which matters beside heavier atoms, or where two spins share one atom or a diatomic. It isn't corrected for spin contamination, which can change it by tens of per cent. A D or an E under about 150 MHz can be wholly the supercell's, and where E is near D/3, D's sign means little. Unless symmetry makes it zero, a small E beside a large D is rough, and is given only as a bound. It missed its check against 8 measured centres in diamond, SiC and h-BN: HSE06's median error in D's size was 42%, with 6 too large, and PBEsol's was 23%.", "D_MHz": {"HSE06": 4836, "DD-PBE0": 4728, "r²SCAN": 4788, "PBEsol": 3475}, "size_of_E_MHz": {"HSE06": 0, "DD-PBE0": 0, "r²SCAN": 0, "PBEsol": 0}, "axis_in_HSE06": "0.58 -0.58 0.58"}, "agreement_between_methods": {"about": "Each is against HSE06. The overlap is 1 − Σ|s − s′|/Σ(|s| + |s′|) over all atoms, and is 1 where their spins are the same. The counts and the mean are over the shells above that have a principal value of 5 MHz or more in HSE06, and the mean is of the changes' sizes, in the principal value whose axis lies nearest to that of HSE06's largest. DD-PBE0 has nearly HSE06's share of exact exchange in this host, so their agreement is little test.", "DD-PBE0": {"overlap_of_the_atoms'_spins": 0.99, "shells_with_the_same_sign_of_a": "6 of 6", "same_strongest_shell": true, "mean_change_in_the_largest_principal_value_percent": 1}, "r²SCAN": {"overlap_of_the_atoms'_spins": 0.96, "shells_with_the_same_sign_of_a": "6 of 6", "same_strongest_shell": true, "mean_change_in_the_largest_principal_value_percent": 20}, "PBEsol": {"overlap_of_the_atoms'_spins": 0.87, "shells_with_the_same_sign_of_a": "6 of 6", "same_strongest_shell": true, "mean_change_in_the_largest_principal_value_percent": 21}}, "host_crystal": {"space_group": "F-43m", "primitive_cell_Å": ["1.8049 -1.8049 0.0000", "-1.8049 0.0000 -1.8049", "1.8049 1.8049 0.0000"], "supercell_matrix": [[-3, 0, 3], [-3, 0, -3], [-3, -6, -3]], "nearest_image_Å": 10.8}, "run_times": ["a rough start in PBEsol or PBEsol+U, an HSE06 relaxation, and the couplings in HSE06 and then in the three other methods, in VASP (215 atoms): 1,907 s on 16 vCPUs (Intel Xeon).", "a rough start in PBEsol or PBEsol+U and an HSE06 relaxation of the other state, in VASP (215 atoms): 927 s on 16 vCPUs (Intel Xeon)."]}